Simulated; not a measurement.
{"formula": "Ti3Nb2Mo", "space_group": "P2_1/m", "property": "relaxed structure and formation energy", "method": {"name": "r²SCAN", "program": "dft", "known_error": "On alloys and other crystals with few anions or none in our tests, it missed measured formation enthalpies by 0.05 eV per atom and volumes by 1.5% on average. Its competing phases and elements may have used any of our builds. Put on one zero, their energies agreed within 0.13 meV per atom in nine of ten, but about one magnetic run in fifty ended in another state."}, "notes": ["A learned potential took the relaxation's first steps, and DFT finished it. No distortion of lower symmetry was looked for, except any that an order of spins or orbitals brings, so the crystal may be unstable against one.", "The hull is built from a list of measured and predicted phases of these elements, in the same method. Most of those were relaxed by a learned potential and then loosely by DFT, which in a few left the potential's cell as it was.", "In our tests the cohesive energies of 22 transition metals missed by 0.4 eV per atom on average, and a compound carries its elements' errors in proportion.", "The states at the Fermi level are averaged over about 0.1 eV.", "A label such as Ti1 counts that element's sites, in the structure's order.", "The formation energy is relative to ω-Ti (lower in r²SCAN than its usual form), bcc Nb and bcc Mo.", "Our list of phases has no other structure of this formula, so none was compared."], "values": {"formation_energy_eV_per_atom": -0.027, "energy_above_hull_meV_per_atom": 23, "cohesive_energy_eV_per_atom": 5.45, "band_gap_eV": 0.0, "states_at_fermi_level_per_eV_per_atom": 1.07, "unenhanced_sommerfeld_coefficient_mJ_per_K2_per_mol_of_atoms": 2.52, "density_g_per_cm3": 6.93, "volume_Å3_per_atom": 16.98, "magnetic_order": "none", "dimensions_of_bonding": 3, "is_polar": false, "nearest_neighbours_Å": {"Nb–Mo": 2.66, "Ti–Mo": 2.68, "Ti–Nb": 2.77, "Nb–Nb": 2.79}, "neighbours": {"Ti1": "3 Mo (1 at 2.68 and 2 at 2.73 Å), 5 Ti at 2.80 to 3.16 Å and 6 Nb at 2.92 to 3.45 Å", "Ti2": "4 Mo (2 at 2.71, 1 at 2.82 and 1 at 2.84 Å), 2 Nb at 2.84 and 3.32 Å and 8 Ti at 2.87 to 3.28 Å", "Ti3": "6 Nb at 2.77 to 3.17 Å, 5 Ti (1 at 2.80, 3 at 2.87 and 1 at 2.88 Å) and 3 Mo (1 at 3.23 and 2 at 3.26 Å)", "Nb1": "6 Nb (4 at 2.79 to 2.84 and 2 at 3.32 Å), 7 Ti at 2.84 to 3.17 Å and 1 Mo at 3.35 Å", "Nb2": "1 Mo at 2.66 Å, 7 Ti (3 at 2.77 to 2.84 and 4 at 3.21 to 3.45 Å) and 6 Nb (4 at 2.79 to 2.84 and 2 at 3.41 Å)", "Mo": "2 Nb at 2.66 and 3.35 Å, 10 Ti (7 at 2.68 to 2.84 and 3 at 3.23 to 3.26 Å) and 2 Mo at 3.33 Å"}, "lowest_mixture_of_other_formulas": [{"formula": "Nb2Mo", "space_group": "I4/mmm", "share_of_atoms": 0.5, "formation_energy_eV_per_atom": -0.1, "structure_is_from": "Alexandria"}, {"formula": "Ti", "share_of_atoms": 0.5}], "energy_above_that_mixture_meV_per_atom": 23}, "structure": {"cell": {"a": 5.661, "b": 4.537, "c": 7.935, "beta": 90.02}, "sites": [["Ti", "2e", 0.0052, 0.25, 0.2723], ["Ti", "2e", 0.3177, 0.25, 0.5741], ["Ti", "2e", 0.5126, 0.25, 0.2408], ["Nb", "2e", 0.1812, 0.25, 0.9181], ["Nb", "2e", 0.6799, 0.25, 0.9039], ["Mo", "2e", 0.8198, 0.25, 0.5837]], "relaxed_in": "r²SCAN", "before_relaxation": {"source": "a calculated one from the Alexandria database", "space_group": "P2_1/m", "cell": {"a": 5.691, "b": 4.537, "c": 7.953, "beta": 90.05}, "sites": [["Ti", "2e", 0.0056, 0.25, 0.2714], ["Ti", "2e", 0.3182, 0.25, 0.5737], ["Ti", "2e", 0.5118, 0.25, 0.2426], ["Nb", "2e", 0.1802, 0.25, 0.9174], ["Nb", "2e", 0.678, 0.25, 0.9046], ["Mo", "2e", 0.821, 0.25, 0.5825]]}}, "notes_on_the_results": {"notes": ["The relaxed crystal is itself among the listed phases, one from Alexandria.", "No lower state came from starting with parallel or opposed spins."]}, "run_times": {"relaxation_and_ground_state": ["The learned potential PET-MAD, first guess at the structure, which DFT may not use (12 atoms): 14 s on 4 vCPUs (Intel Xeon).", "r²SCAN single point, 14 runs (12 atoms): from 11 s (196 k-points, light settings) to 1.7 min (48 k-points, spin-polarised) on 4 vCPUs, summing to 7.6 min.", "r²SCAN single point, 8 runs (spin-polarised, light settings): from 10 s (12 atoms, 160 k-points) to 38 s (24 atoms, 96 k-points) on 16 vCPUs, summing to 2.5 min.", "r²SCAN single point (24 atoms, 96 k-points, spin-polarised, light settings): 4 s on one H100 GPU.", "r²SCAN relaxation (12 atoms, 180 k-points, 7 steps): 4 s on one H100 GPU.", "r²SCAN relaxation (12 atoms, 420 k-points, 4 steps): 33 s on 4 vCPUs (AMD EPYC 9R45).", "r²SCAN single point with band energies (12 atoms, 224 k-points, bands at 276 k-points): 13 s on 16 vCPUs (AMD EPYC).", "Together these used 77 vCPU-minutes and 8 s of an H100."]}}